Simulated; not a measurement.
{"formula": "RbPbMnCl5", "space_group": "C2/c", "property": "relaxed structure and formation energy", "method": {"name": "r²SCAN+U+rVV10 (U = 1.7 eV on Mn)", "program": "dft", "known_error": "On oxides and halides with a U in our tests, it missed measured formation enthalpies by 0.03 eV per atom and volumes by 2% on average. Its competing phases and elements may have used any of our builds. Put on one zero, their energies agreed within 0.13 meV per atom in nine of ten, but about one magnetic run in fifty ended in another state."}, "notes": ["A learned potential took the relaxation's first steps, and DFT finished it. No distortion of lower symmetry was looked for, except any that an order of spins or orbitals brings, so the crystal may be unstable against one.", "The values with spin–orbit coupling rest on a further run, with no atom moved and the spins started along c. All the others leave it out. In our tests on four compounds of Pb, formation energies lay 0.12 eV per atom below measured enthalpies on average without the coupling, and 0.03 below with it.", "The hull is built from a list of measured and predicted phases of these elements, in the same method. Most of those were relaxed by a learned potential and then loosely by DFT, which in a few left the potential's cell as it was.", "The energies of the metals with a U, and of O₂, F₂ and Cl₂, each have a shift that is fitted to measured formation enthalpies.", "A label such as Cl1 counts that element's sites, in the structure's order.", "The formation energy is relative to bcc Rb, fcc Pb, Mn's fitted energy and Cl₂'s fitted energy.", "Our list of phases has no other structure of this formula, so none was compared.", "In our tests on five chlorides and bromides, the gap in r²SCAN with a U was up to 1.5 eV too narrow.", "With spin–orbit coupling a gap in r²SCAN+U+rVV10 is usually too narrow, so it needn't be nearer the real one than the gap without.", "r²SCAN+U+rVV10 can choose the wrong magnetic order, or give one to a crystal that really has none."], "values": {"formation_energy_eV_per_atom": -1.643, "energy_above_hull_meV_per_atom": 86, "band_gap_eV": 4.02, "gap_is_direct": false, "least_direct_gap_eV": 4.09, "density_g_per_cm3": 3.41, "volume_Å3_per_atom": 31.95, "magnetic_order": "antiferromagnetic", "kind_of_order_is_decided_in_this_method": true, "net_moment_μB_per_formula_unit": 0.0, "formation_energy_with_spin_orbit_eV_per_atom": -1.604, "band_gap_with_spin_orbit_eV": 3.4, "dimensions_of_bonding": 3, "is_polar": false, "nearest_neighbours_Å": {"Mn–Cl": 2.36, "Pb–Cl": 2.77, "Rb–Cl": 3.16}, "neighbours": {"Rb": "9 Cl (5 at 3.16 to 3.33 and 4 at 3.88 to 3.97 Å)", "Pb": "6 Cl (2 at 2.77, 2 at 2.92 and 2 at 2.94 Å) [PbCl₆ octahedron, angles 80 to 100°]", "Mn": "4 Cl (2 at 2.36 and 2 at 2.39 Å) [MnCl₄ tetrahedron, angles 102 to 117°]", "Cl1": "2 Pb at 2.77 Å (124° apart) and 1 Rb at 3.16 Å", "Cl2": "1 Mn at 2.36 Å, 1 Pb at 2.92 Å and 2 Rb at 3.22 and 3.88 Å", "Cl3": "1 Mn at 2.39 Å, 1 Pb at 2.94 Å (Mn–Cl–Pb 129°) and 2 Rb at 3.33 and 3.97 Å"}, "lowest_mixture_of_other_formulas": [{"formula": "RbMnCl3", "space_group": "P6_3/mmc", "share_of_atoms": 0.625, "formation_energy_eV_per_atom": -1.933, "structure_is_from": "the Materials Project"}, {"formula": "PbCl2", "space_group": "Pnma", "share_of_atoms": 0.375, "formation_energy_eV_per_atom": -1.389, "structure_is_from": "the Materials Project"}], "energy_above_that_mixture_meV_per_atom": 86}, "structure": {"cell": {"a": 9.021, "b": 12.526, "c": 9.805, "beta": 112.68}, "sites": [["Rb", "4e", 0, 0.3559, 0.25], ["Pb", "4a", 0, 0, 0], ["Mn", "4e", 0, 0.6846, 0.25], ["Cl", "4e", 0, 0.1038, 0.25], ["Cl", "8f", 0.125, 0.2085, 0.6263], ["Cl", "8f", 0.1712, 0.4276, 0.9443]], "relaxed_in": "r²SCAN+U+rVV10 (U = 1.7 eV on Mn)", "before_relaxation": {"source": "a calculated one from the Alexandria database", "space_group": "C2/c", "cell": {"a": 9.339, "b": 12.606, "c": 10.277, "beta": 113.62}, "sites": [["Rb", "4e", 0, 0.3475, 0.25], ["Pb", "4a", 0, 0, 0], ["Mn", "4e", 0, 0.6855, 0.25], ["Cl", "4e", 0, 0.0926, 0.25], ["Cl", "8f", 0.1171, 0.2097, 0.6288], ["Cl", "8f", 0.1728, 0.4296, 0.9258]]}}, "notes_on_the_results": {"notes": ["The lowest orders that were compared lie within 1 meV per magnetic atom of each other, so in this method the crystal would order only below about 10 K, if at all, unless other pairs of spins couple more strongly.", "Through its 6 Cl, Pb shares corners with 2 Pb (Pb–Cl–Pb 124°) and 4 Mn. Through its 4 Cl, Mn shares corners with 4 Pb. That count leaves out Rb.", "Occupations of the d shells' natural orbitals, out of 1 for each spin, with U = 1.7 eV on Mn: Mn, majority 1.00 × 3, 0.99 × 2 and minority 0.08, 0.07, 0.06, 0.04, 0.03.", "The band gap is indirect, from the zone-boundary point k = (0, 1, 0) to Γ. The least direct gap lies at Γ. Here k is in the reciprocal axes of the conventional cell."]}, "run_times": {"relaxation_and_ground_state": ["The learned potential PET-OMat, first guess at the structure, which DFT may not use (16 atoms): 9 s on 4 vCPUs (AMD EPYC).", "r²SCAN+U+rVV10 single point, 15 runs (spin-polarised): from 5 s to 24 s (both of those: 16 atoms, 3×3×3 k-mesh, light settings) on 16 vCPUs, summing to 3.0 min.", "r²SCAN+U+rVV10 relaxation (16 atoms, 3×3×3 k-mesh, spin-polarised, 6 steps): 18 s on 16 vCPUs (AMD EPYC).", "r²SCAN+U+rVV10 single point with band energies, 3 runs (16 atoms, spin-polarised): from 9 s (16 k-points, bands at 11 k-points) to 32 s (84 k-points, bands at 10 k-points) on 16 vCPUs, summing to 72 s.", "r²SCAN+U+rVV10+SOC single point with band energies, 2 runs (16 atoms, 16 k-points): 42 s (bands at 11 k-points) and 2.5 min (with a search for the band edges over many further k-points) on 16 vCPUs.", "Together these used 2.1 vCPU-hours."]}}